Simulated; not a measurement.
{"formula": "ScMg4Ag", "space_group": "P4/mmm", "property": "magnetic moments under pressure", "method": {"name": "r²SCAN, from cells of slightly less and more volume with the shape and atoms relaxed, at 0 K", "program": "dft", "known_error": "In our tests of r²SCAN on three strongly magnetic metals, the net moment's fall with pressure was within 12% of the measured one in two of them, but three times too small in YFe₂, and in 29 crystals whose d ln m/d ln V was 1 or more, another meta-GGA found no magnetic order in half, and typically differed by a factor of two in the rest."}, "caution": "The crystal's structure or ground state is in some doubt; see the notes after the results.", "structure": {"cell": {"a": 3.331, "c": 11.492}, "sites": [["Sc", "1a", 0, 0, 0], ["Mg", "2g", 0, 0, 0.3603], ["Mg", "2h", 0.5, 0.5, 0.1849], ["Ag", "1d", 0.5, 0.5, 0.5]], "relaxed_in": "r²SCAN", "starting_structure": "a calculated one from the Alexandria database"}, "values": {"log_moment_slope_with_log_volume": 1.2, "hydrostatic_bulk_modulus_GPa": 49.0}, "ground_state": {"method": "r²SCAN", "program": "dft", "energy_above_hull_meV_per_atom": 20, "magnetic_order": "antiferromagnetic", "kind_of_order_is_decided_in_this_method": false}, "notes_on_the_results": {"notes": ["With 2% less and more volume (steps of 0.02 in ln V), and the shape and atoms relaxed, in the same magnetic order, the pressure changes by +1.02 and −0.94 GPa, which is a bulk modulus of 49.0 GPa. Each 1% of volume changes a by 0.26% and c by 0.48%.", "The integral of the spin density's size, which is 0.11 μB per atom, changes by −2.32% when squeezed and by +2.49% when stretched, so d ln m/d ln V is 1.20.", "The remaining notes are on the crystal's structure and ground state.", "The crystal lies 20 meV per atom above another structure of this formula, one built by analogy in space group Cmmm.", "The magnetic order is undecided, since the lowest states are too close to rank with confidence. DFT often gives a metal weak moments that the real one lacks, so this one's may not be real."]}, "run_times": {"this_property": ["r²SCAN relaxation in a fixed cell, 5 runs (12 atoms, 484 k-points, spin-polarised): from 27 s (1 step) to 36 s (3 steps) on 16 vCPUs (AMD EPYC), summing to 2.6 min."]}}